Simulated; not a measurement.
{"formula": "Ti4Ni15Al", "space_group": "P4/mmm", "property": "electric field gradients and quadrupole couplings", "method": {"name": "r²SCAN", "program": "our DFT code", "known_error": "In our tests on 74 crystals, none a known magnet or with a U, 83 quadrupole couplings lay typically 10% from the measured ones, but small ones can be far off, and in four salts with nearly degenerate d orbitals Fe's Mössbauer splittings were mostly 1.6 to 3 times too large."}, "notes": ["The gradients are for atoms at rest. Vzz is the tensor's principal value of largest size. A coupling is the size of eQVzz/h, for the isotope's tabulated quadrupole moment Q (Stone, IAEA, INDC(NDS)-0833, 2021). A site's number counts its element's sites in the structure's order.", "The gradients are those of the magnetic state, whose order, uneven filling of the orbitals or slight distortion can give a site a gradient or an asymmetry that the structure's symmetry forbids. Where it makes a site's atoms differ, the largest is given. An NQR line leaves out the hyperfine field of that order, which would split it."], "caution": "Some of these results are doubtful; see the notes after them.", "values": {"sites": {"Ti1": {"Vzz_1e21_V_per_m2": 0.31, "asymmetry": 0.0, "isotope": "49Ti", "quadrupole_coupling_size_MHz": 1.82, "highest_NQR_line_MHz": 0.391}, "Ti2": {"Vzz_1e21_V_per_m2": 0.01}, "Ni1": {"Vzz_1e21_V_per_m2": -2.44, "asymmetry": 0.0, "isotope": "61Ni", "quadrupole_coupling_size_MHz": 9.57, "highest_NQR_line_MHz": 4.78}, "Ni2": {"Vzz_1e21_V_per_m2": -3.58, "asymmetry": 0.04, "isotope": "61Ni", "quadrupole_coupling_size_MHz": 14.0, "highest_NQR_line_MHz": 7.02}, "Ni3": {"Vzz_1e21_V_per_m2": -3.74, "asymmetry": 0.0, "isotope": "61Ni", "quadrupole_coupling_size_MHz": 14.7, "highest_NQR_line_MHz": 7.33}, "Ni4": {"Vzz_1e21_V_per_m2": -3.66, "asymmetry": 0.0, "isotope": "61Ni", "quadrupole_coupling_size_MHz": 14.4, "highest_NQR_line_MHz": 7.18}, "Ni5": {"Vzz_1e21_V_per_m2": -3.35, "asymmetry": 0.14, "isotope": "61Ni", "quadrupole_coupling_size_MHz": 13.1, "highest_NQR_line_MHz": 6.57}, "Ni6": {"Vzz_1e21_V_per_m2": -3.37, "asymmetry": 0.02, "isotope": "61Ni", "quadrupole_coupling_size_MHz": 13.2, "highest_NQR_line_MHz": 6.6}, "Al": {"Vzz_1e21_V_per_m2": -0.03}}}, "structure": {"cell": {"a": 3.566, "c": 17.756}, "sites": [["Ti", "2g", 0, 0, 0.196], ["Ti", "2g", 0, 0, 0.3988], ["Ni", "1c", 0.5, 0.5, 0], ["Ni", "2e", 0, 0.5, 0.5], ["Ni", "2h", 0.5, 0.5, 0.1988], ["Ni", "2h", 0.5, 0.5, 0.3999], ["Ni", "4i", 0, 0.5, 0.0983], ["Ni", "4i", 0, 0.5, 0.2993], ["Al", "1a", 0, 0, 0]], "relaxed_in": "r²SCAN", "starting_structure": "a calculated one from the Alexandria database"}, "ground_state": {"method": "r²SCAN", "program": "our DFT code", "energy_above_hull_meV_per_atom": 2, "magnetic_order": "ferromagnetic", "kind_of_order_is_decided_in_this_method": false}, "notes_on_the_results": {"notes": ["At Al, a coarser mesh of k-points changes the gradient by 43%.", "By Löwdin's projections, Al's p orbital along the axis of Vzz holds 0.89 electrons, and the two across it 0.85 each on average. These counts move charge from anions to cations, so they compare only between sites with like neighbours, and to about 0.03 electron. In our tests an imbalance of under 0.2 electron followed the gradient poorly.", "The gradient at Ni1, Ni2, Ni3, Ni4, Ni5 and Ni6 is less sure than the known error says. In our repeats of gradients over 0.3 × 10²¹ V/m² that passed our other checks, our DFT code's and VASP's sizes differed by over a quarter at 17 of 48 sites of Ni and 12 of 44 of Ir, against 4% of all others.", "At Ti1, Ti2, Ni1, Ni2, Ni3, Ni4, Ni5 and Ni6, a coarser mesh of k-points may change the gradient by up to a quarter, or by 0.04 × 10²¹ V/m² where it is small.", "At Ti2 the asymmetry comes out as 0.00, and 49Ti's coupling and highest NQR line as 0.071 and 0.015 MHz. Only Vzz is given as a value, and it shows only that the gradient is near zero, since in a metal so small a one may be mostly the k-mesh's noise.", "At Al the asymmetry comes out as 0.00, with Vzz along c, and 27Al's coupling and highest NQR line as 0.097 and 0.029 MHz. Only Vzz is given as a value, and it shows only that the gradient is near zero, since in a metal so small a one may be mostly the k-mesh's noise.", "The remaining notes are on the crystal's structure and ground state.", "The magnetic order is undecided, since the lowest states are too close to rank with confidence. DFT often gives a metal weak moments that the real one lacks, so this one's may not be real."]}, "run_times": {"this_property": ["Our DFT code, r²SCAN single point with electric field gradients, 2 runs (20 atoms, spin-polarised): 2.8 min (392 k-points) and 4.2 min (900 k-points) on 16 vCPUs (Intel Xeon).", "Our DFT code, r²SCAN single point (20 atoms, 1,014 k-points, spin-polarised): 3.4 min on 16 vCPUs (Intel Xeon).", "Together these used 2.8 vCPU-hours."]}}